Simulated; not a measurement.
{"film": "amorphous In–Ga–Zn oxide (In:Ga:Zn = 1:1:2)", "defect": "one added H", "method": "Plane-wave PAW DFT in VASP 6.6.1, with the potentials In_d, Ga_d_GW, Zn, O and H, at 450 eV, in a periodic amorphous cell of about 72 metal atoms, made self-consistent at the one k-point (¼, ¼, ¼). Each run begins with a rough one in PBEsol, which in a charged cell gives a BRMIX warning, as it starts from neutral atoms. Every run is a single point at a structure that r²SCAN relaxed in our DFT code, in a cell that a learned potential had quenched. A defect's structure is a minimum from a search about one site. It needn't be the lowest there, nor its charge the stable one. The cell has one defect for about 100 O, and a uniform background cancels any charge. Its O are matched to the perfect film's by the least movement, which also names any vacant site, and a distance from the defect is from the nearest of that site and its H. r²SCAN and LAK are meta-GGAs, and HSE06 is a screened hybrid. A quadrupole coupling, as NMR sees it, is C_Q = eQV_zz/h, where V_zz is the largest principal value in size of the electric field gradient at the nucleus, with the atoms at rest and no spin. η is that tensor's asymmetry, from 0 to 1, and near 1 the sign of C_Q means little. Q is 2.85783 for ²H, −25.58 for ¹⁷O, 772 for ¹¹⁵In, 107 for ⁷¹Ga and 122 for ⁶⁷Zn, in mb (Pyykkö, Mol. Phys. 116, 1328, 2018), the last good to 8%. The cores are frozen, so their polarisation is left out. The atoms described are any H, any hydroxyl's O, the nearest metal to any H on metal and, where electrons are trapped, the nearby metal or pair of metals whose spheres gain most s electrons in r²SCAN. Beside an H, those must also match the metals that hold the electrons in our DFT code. If that leaves no O or no metal, the most changed one is added, which is that within 4 Å whose 1s level the defect moves most, up or down. In, Ga and Zn count as bonded to O within 2.65, 2.35 and 2.5 Å, and to H within 2.45, 2.2 and 2.25, and H to O within 1.3. Sites with no such form, which can be most of them, give no value. Two sites that lead to one form count once, and a quantity is over those that have it in all its methods.", "film's_making": "The film is modelled by 8 cubic, periodic and stoichiometric cells of 162 atoms, with no surface and no hydrogen of their own. A learned potential cooled each from a melt, at 30 K/ps from 1,900 to 700 K, at no pressure. Most compositions were cooled more slowly, but those like this one then tend to crystallise. r²SCAN relaxed the cells to zero pressure, though a cube keeps a shear stress of about 1 GPa, and aged them: it put a vacancy (neutral, and +2) or a proton at each O, or a hydride beside each metal atom, relaxed, undid that and relaxed again, and kept any form that was over 0.04 eV lower with no O–O or metal–metal bond. A wider search can still find lower ones. A sputtered or ALD film isn't made so, and its structure may differ.", "known_errors": "Against PySCF's r²SCAN with all electrons in 11 small molecules, the gradients at In, Ga and Zn were on average 10 to 12% too small with the usual potentials, and 2 to 4% with semicore ones, which free the next s and p shells. With either they were about 4% too small at O, and 3% too large at H. In four cells of amorphous InGaZnO₄, semicore potentials raised In's by 10%, Ga's by 9% and Zn's by 4%. No value here is corrected for that. In five defects' cells with the usual potentials, a cutoff of 600 eV or four k-points moved an element's in r²SCAN by under 1% on average. No larger cell was tried, and no second code has repeated a film.", "lab_check": "Against seven measured couplings of Zn, Ga and O in crystalline oxides and hydroxides, r²SCAN's median miss was 20%, which misses our bar of 15%, LAK's 20% and HSE06's 18%. r²SCAN's were 20 to 26% too small at three Ga, 43% at the one Zn, and up to 17% too large at three O. With semicore potentials, which we tried afterwards, its median miss was 18%. We found none at In or H, or in a film.", "summary_of": "Quadrupole couplings", "density_g/cm³": 5.67, "cells": 8, "the size of ²H's C_Q at a hydroxyl's H at charge +1, in MHz": {"values": 34, "how_many_of_those_are_of_a_form_that": {"lies over another that a wider search found at its site": 3, "leaves a lasting rearrangement of the film": 7}, "mean": {"r²SCAN": 0.237, "LAK": 0.236, "HSE06": 0.238}, "standard_deviation": {"r²SCAN": 0.048, "LAK": 0.049, "HSE06": 0.049}, "least": {"r²SCAN": 0.148, "LAK": 0.143, "HSE06": 0.147}, "most": {"r²SCAN": 0.307, "LAK": 0.308, "HSE06": 0.309}, "mean_by_the_atom's_neighbours,_or_for_a_hydroxyl's_H_by_its_O's": {"GaZn (4 values)": {"r²SCAN": 0.243, "LAK": 0.242, "HSE06": 0.244}, "In2Zn (7 values)": {"r²SCAN": 0.248, "LAK": 0.247, "HSE06": 0.249}, "InGa (3 values)": {"r²SCAN": 0.216, "LAK": 0.214, "HSE06": 0.216}, "InGaZn (3 values)": {"r²SCAN": 0.217, "LAK": 0.215, "HSE06": 0.218}, "InZn2 (9 values)": {"r²SCAN": 0.226, "LAK": 0.224, "HSE06": 0.227}, "Zn3 (3 values)": {"r²SCAN": 0.259, "LAK": 0.259, "HSE06": 0.261}}}, "the size of ²H's C_Q at a hydroxyl's H at charge −1 (with two electrons trapped on metals), in MHz": {"values": 33, "how_many_of_those_are_of_a_form_that": {"leaves a lasting rearrangement of the film": 20, "is of a sort that in HSE06 is almost never as stable as charge +1, except in Ga-rich films with no In": 33, "relaxes to another structure in HSE06": 1, "is shallow in r²SCAN, and may ionise in a larger cell": 17, "lies over another that a wider search found at its site": 8}, "mean": {"r²SCAN": 0.235, "LAK": 0.233, "HSE06": 0.236}, "standard_deviation": {"r²SCAN": 0.05, "LAK": 0.052, "HSE06": 0.051}, "most": {"r²SCAN": 0.303, "LAK": 0.304, "HSE06": 0.305}, "mean_by_the_atom's_neighbours,_or_for_a_hydroxyl's_H_by_its_O's": {"GaZn (3 values)": {"r²SCAN": 0.198, "LAK": 0.196, "HSE06": 0.198}, "In2Ga (3 values)": {"r²SCAN": 0.198, "LAK": 0.195, "HSE06": 0.198}, "InGaZn (4 values)": {"r²SCAN": 0.216, "LAK": 0.214, "HSE06": 0.216}, "InZn2 (12 values)": {"r²SCAN": 0.239, "LAK": 0.238, "HSE06": 0.24}, "Zn3 (4 values)": {"r²SCAN": 0.223, "LAK": 0.222, "HSE06": 0.225}}}, "the size of ²H's C_Q at an H on metal at charge −1, in MHz": {"values": 33, "how_many_of_those_are_of_a_form_that": {"is of a sort that usually isn't the lowest at this charge": 33, "leaves a lasting rearrangement of the film": 13, "lies over another that a wider search found at its site": 1}, "mean": {"r²SCAN": 0.06, "LAK": 0.063, "HSE06": 0.062}, "standard_deviation": {"r²SCAN": 0.021, "LAK": 0.022, "HSE06": 0.021}, "least": {"r²SCAN": 0.031, "LAK": 0.032, "HSE06": 0.033}, "most": {"r²SCAN": 0.108, "LAK": 0.112, "HSE06": 0.11}, "mean_by_the_atom's_neighbours,_or_for_a_hydroxyl's_H_by_its_O's": {"GaZn (8 values)": {"r²SCAN": 0.069, "LAK": 0.072, "HSE06": 0.071}, "InGa (4 values)": {"r²SCAN": 0.073, "LAK": 0.075, "HSE06": 0.075}, "InZn (10 values)": {"r²SCAN": 0.062, "LAK": 0.064, "HSE06": 0.064}, "Zn2 (7 values)": {"r²SCAN": 0.044, "LAK": 0.046, "HSE06": 0.046}}}, "the size of ¹¹⁵In's C_Q at a metal with a share of the trapped electrons at charge −1 (with two electrons trapped on metals), in MHz": {"values": 29, "how_many_of_those_are_of_a_form_that": {"leaves a lasting rearrangement of the film": 18, "is of a sort that in HSE06 is almost never as stable as charge +1, except in Ga-rich films with no In": 29, "relaxes to another structure in HSE06": 1, "is shallow in r²SCAN, and may ionise in a larger cell": 18, "lies over another that a wider search found at its site": 7}, "standard_deviation": {"r²SCAN": 99, "LAK": 97, "HSE06": 101}, "least": {"r²SCAN": 78, "LAK": 86, "HSE06": 93}, "most": {"r²SCAN": 424, "LAK": 420, "HSE06": 438}, "mean_by_the_atom's_neighbours,_or_for_a_hydroxyl's_H_by_its_O's": {"3 O (9 values)": {"r²SCAN": 311, "LAK": 323, "HSE06": 332}, "4 O (14 values)": {"r²SCAN": 286, "LAK": 296, "HSE06": 308}, "5 O (5 values)": {"r²SCAN": 175, "LAK": 185, "HSE06": 195}}}, "the size of ¹¹⁵In's C_Q at the most changed metal within 4 Å at charge +1, in MHz": {"values": 6, "how_many_of_those_are_of_a_form_that": {"leaves a lasting rearrangement of the film": 2}, "mean": {"r²SCAN": 189, "LAK": 188, "HSE06": 200}, "standard_deviation": {"r²SCAN": 90, "LAK": 90, "HSE06": 95}, "least": {"r²SCAN": 100, "LAK": 98, "HSE06": 107}, "most": {"r²SCAN": 337, "LAK": 334, "HSE06": 356}}, "the size of ¹⁷O's C_Q at a hydroxyl's O at charge +1, in MHz": {"values": 34, "how_many_of_those_are_of_a_form_that": {"lies over another that a wider search found at its site": 3, "leaves a lasting rearrangement of the film": 7}, "mean": {"r²SCAN": 5.5, "LAK": 5.7, "HSE06": 5.56}, "standard_deviation": {"r²SCAN": 1.18, "LAK": 1.12, "HSE06": 1.2}, "least": {"r²SCAN": 2.66, "LAK": 3.02, "HSE06": 2.65}, "most": {"r²SCAN": 7.65, "LAK": 7.35, "HSE06": 7.83}, "mean_by_the_atom's_neighbours,_or_for_a_hydroxyl's_H_by_its_O's": {"GaZn (4 values)": {"r²SCAN": 6.08, "LAK": 6.08, "HSE06": 6.18}, "In2Zn (7 values)": {"r²SCAN": 5.37, "LAK": 5.71, "HSE06": 5.36}, "InGa (3 values)": {"r²SCAN": 6.37, "LAK": 6.31, "HSE06": 6.51}, "InGaZn (3 values)": {"r²SCAN": 5.32, "LAK": 5.53, "HSE06": 5.36}, "InZn2 (9 values)": {"r²SCAN": 4.93, "LAK": 5.21, "HSE06": 4.97}, "Zn3 (3 values)": {"r²SCAN": 5.74, "LAK": 5.91, "HSE06": 5.82}}}, "the size of ¹⁷O's C_Q at a hydroxyl's O at charge −1 (with two electrons trapped on metals), in MHz": {"values": 33, "how_many_of_those_are_of_a_form_that": {"leaves a lasting rearrangement of the film": 20, "is of a sort that in HSE06 is almost never as stable as charge +1, except in Ga-rich films with no In": 33, "relaxes to another structure in HSE06": 1, "is shallow in r²SCAN, and may ionise in a larger cell": 17, "lies over another that a wider search found at its site": 8}, "mean": {"r²SCAN": 5.43, "LAK": 5.66, "HSE06": 5.49}, "standard_deviation": {"r²SCAN": 1.03, "LAK": 1.02, "HSE06": 1.03}, "least": {"r²SCAN": 2.83, "LAK": 3.16, "HSE06": 2.81}, "most": {"r²SCAN": 7.17, "LAK": 7.25, "HSE06": 7.3}, "mean_by_the_atom's_neighbours,_or_for_a_hydroxyl's_H_by_its_O's": {"GaZn (3 values)": {"r²SCAN": 5.79, "LAK": 5.74, "HSE06": 5.92}, "In2Ga (3 values)": {"r²SCAN": 4.85, "LAK": 5.0, "HSE06": 4.93}, "InGaZn (4 values)": {"r²SCAN": 5.01, "LAK": 5.29, "HSE06": 5.02}, "InZn2 (12 values)": {"r²SCAN": 5.37, "LAK": 5.65, "HSE06": 5.42}, "Zn3 (4 values)": {"r²SCAN": 4.73, "LAK": 5.02, "HSE06": 4.85}}}, "the size of ¹⁷O's C_Q at the most changed O within 4 Å at charge −1, in MHz": {"values": 33, "how_many_of_those_are_of_a_form_that": {"is of a sort that usually isn't the lowest at this charge": 33, "leaves a lasting rearrangement of the film": 13, "lies over another that a wider search found at its site": 1}, "mean": {"r²SCAN": 3.5, "LAK": 3.28, "HSE06": 3.66}, "standard_deviation": {"r²SCAN": 1.27, "LAK": 1.19, "HSE06": 1.31}, "least": {"r²SCAN": 1.11, "LAK": 1.09, "HSE06": 1.16}, "most": {"r²SCAN": 5.54, "LAK": 5.21, "HSE06": 5.7}, "mean_by_the_atom's_neighbours,_or_for_a_hydroxyl's_H_by_its_O's": {"In2Ga (4 values)": {"r²SCAN": 4.25, "LAK": 3.99, "HSE06": 4.45}, "In2GaZn (3 values)": {"r²SCAN": 2.34, "LAK": 2.16, "HSE06": 2.51}, "In2Zn2 (5 values)": {"r²SCAN": 2.57, "LAK": 2.44, "HSE06": 2.7}, "InGa2 (3 values)": {"r²SCAN": 4.95, "LAK": 4.6, "HSE06": 5.16}, "InGaZn (5 values)": {"r²SCAN": 4.79, "LAK": 4.48, "HSE06": 4.97}, "InGaZn2 (4 values)": {"r²SCAN": 2.96, "LAK": 2.83, "HSE06": 3.1}}}, "the size of ⁶⁷Zn's C_Q at a metal with a share of the trapped electrons at charge −1 (with two electrons trapped on metals), in MHz": {"values": 11, "how_many_of_those_are_of_a_form_that": {"lies over another that a wider search found at its site": 5, "is of a sort that in HSE06 is almost never as stable as charge +1, except in Ga-rich films with no In": 11, "leaves a lasting rearrangement of the film": 7, "is shallow in r²SCAN, and may ionise in a larger cell": 3}, "mean": {"r²SCAN": 21.7, "LAK": 22.3, "HSE06": 22.6}, "standard_deviation": {"r²SCAN": 6.5, "LAK": 6.5, "HSE06": 6.4}, "least": {"r²SCAN": 11.3, "LAK": 12.4, "HSE06": 12.4}, "most": {"r²SCAN": 30.5, "LAK": 31.1, "HSE06": 31.3}}, "the size of ⁶⁷Zn's C_Q at the most changed metal within 4 Å at charge +1, in MHz": {"values": 17, "how_many_of_those_are_of_a_form_that": {"lies over another that a wider search found at its site": 3, "leaves a lasting rearrangement of the film": 4}, "mean": {"r²SCAN": 23.0, "LAK": 23.4, "HSE06": 23.6}, "standard_deviation": {"r²SCAN": 9.2, "LAK": 9.4, "HSE06": 9.2}, "least": {"r²SCAN": 12.6, "LAK": 13.0, "HSE06": 12.9}, "most": {"r²SCAN": 50.0, "LAK": 50.8, "HSE06": 50.6}}, "the size of ⁶⁷Zn's C_Q at the nearest metal to an H on metal at charge −1, in MHz": {"values": 22, "how_many_of_those_are_of_a_form_that": {"is of a sort that usually isn't the lowest at this charge": 22, "leaves a lasting rearrangement of the film": 8, "lies over another that a wider search found at its site": 1}, "mean": {"r²SCAN": 20.8, "LAK": 21.3, "HSE06": 21.5}, "standard_deviation": {"r²SCAN": 9.4, "LAK": 9.5, "HSE06": 9.5}, "least": {"r²SCAN": 5.6, "LAK": 6.0, "HSE06": 5.9}, "most": {"r²SCAN": 44.0, "LAK": 44.8, "HSE06": 44.4}, "mean_by_the_atom's_neighbours,_or_for_a_hydroxyl's_H_by_its_O's": {"3 O and 1 H (16 values)": {"r²SCAN": 22.1, "LAK": 22.4, "HSE06": 22.8}, "4 O and 1 H (5 values)": {"r²SCAN": 18.8, "LAK": 19.4, "HSE06": 19.4}}}, "the size of ⁷¹Ga's C_Q at a metal with a share of the trapped electrons at charge −1 (with two electrons trapped on metals), in MHz": {"values": 8, "how_many_of_those_are_of_a_form_that": {"leaves a lasting rearrangement of the film": 6, "is of a sort that in HSE06 is almost never as stable as charge +1, except in Ga-rich films with no In": 8, "relaxes to another structure in HSE06": 1, "is shallow in r²SCAN, and may ionise in a larger cell": 2}, "mean": {"r²SCAN": 21.2, "LAK": 22.0, "HSE06": 22.3}, "standard_deviation": {"r²SCAN": 6.3, "LAK": 6.9, "HSE06": 6.7}, "least": {"r²SCAN": 8.1, "LAK": 7.4, "HSE06": 8.4}, "most": {"r²SCAN": 30.7, "LAK": 31.9, "HSE06": 32.2}}, "the size of ⁷¹Ga's C_Q at the most changed metal within 4 Å at charge +1, in MHz": {"values": 11, "how_many_of_those_are_of_a_form_that": {"leaves a lasting rearrangement of the film": 1}, "mean": {"r²SCAN": 17.1, "LAK": 17.2, "HSE06": 17.9}, "standard_deviation": {"r²SCAN": 6.0, "LAK": 6.0, "HSE06": 6.4}, "least": {"r²SCAN": 6.9, "LAK": 7.0, "HSE06": 7.2}, "most": {"r²SCAN": 27.5, "LAK": 27.8, "HSE06": 28.9}}, "the size of ⁷¹Ga's C_Q at the nearest metal to an H on metal at charge −1, in MHz": {"values": 9, "how_many_of_those_are_of_a_form_that": {"is of a sort that usually isn't the lowest at this charge": 9, "leaves a lasting rearrangement of the film": 3}, "mean": {"r²SCAN": 17.5, "LAK": 17.6, "HSE06": 18.0}, "standard_deviation": {"r²SCAN": 2.2, "LAK": 2.2, "HSE06": 2.2}, "least": {"r²SCAN": 15.4, "LAK": 15.7, "HSE06": 15.7}, "most": {"r²SCAN": 22.0, "LAK": 22.4, "HSE06": 22.7}, "mean_by_the_atom's_neighbours,_or_for_a_hydroxyl's_H_by_its_O's": {"3 O and 1 H (4 values)": {"r²SCAN": 17.2, "LAK": 17.2, "HSE06": 17.6}, "4 O and 1 H (4 values)": {"r²SCAN": 16.7, "LAK": 16.9, "HSE06": 17.2}}}}